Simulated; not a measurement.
{"material": "amorphous Ca₀.₆Er₀.₄O₁.₀₃N₀.₁₁ on 4H-SiC", "family": "amorphous insulators on GaN and silicon carbide", "design": {"channel": "4H-SiC", "host": "Ca", "guest": "Er", "share": 0.4, "nitrogen": 0.1}, "what": "one periodic stack of amorphous Ca₀.₆Er₀.₄O₁.₀₃N₀.₁₁ and 4H-SiC(0001), with two interfaces", "formula": "Ca27Er18C120H24N6O57Si120", "method": "Quenched from the melt with the learned potential PET-MAD, and partly relaxed in r²SCAN (our DFT code) with the channel's inner planes held. The barriers use this stack's line-up, HSE06 edges for the channel, and dielectric-dependent PBE0 edges for the vibrating glass. The channel is two mirrored halves, whose backs are capped with hydrogen and face each other across a gap.", "check_against_measurements": {"summary": "Barriers for holes were compared with 18 photoemission values from three groups, mostly of simple oxides on GaN. A change of insulator within one group's values was 0.63 eV off, against 1.03 eV for predicting no change, but among the metal oxides alone it was hardly better than predicting no change. Barriers for electrons failed the same check (1.6 eV off, no better than no change), and oxynitrides, the interface's own dipole and the other properties are unchecked.", "properties": {"barrier for holes": {"bar": "missed, with an error in a change of 0.63 eV, where 0.5 was allowed and predicting no change gives 1.03", "least_change_taken_as_resolved": "0.65 eV"}}, "failed": {"barrier for electrons": "an error in a change of 1.63 eV, against a bar of 0.50 and 1.60 for predicting no change"}}, "known_limit": "Against 12 measured cases on GaN and SiC, ten of this method's conduction edges were within about 0.8 eV, as often high as low. MgO's was about 3 eV too low, and that of an oxide of Al and Ti 1.5 eV too high. So a change in the barrier for electrons between insulators was no better than predicting none. Where our DFT code holds a lanthanide's 4f shell in the core, it uses pslibrary's PAW files with an added f projector. That projector was set by agreement with VASP, so a repeat in VASP isn't wholly independent.", "caveats": ["The learned potential treated Er as Y. DFT has Er with its 4f shell in the core, so the edges leave out any 4f levels.", "By our own rule, a cell is partly crystallised if its cations' strongest Bragg peak is over half a perfect crystal's. Glassy ones have 0.15 to 0.4 of it, and some lie between.", "The hybrid's gaps of these glasses can miss those of real films by about 2 eV either way. Silica's is 9.9 eV against a measured 8.9 (Afanas'ev and Stesmans, 2000), and MgO's barriers on GaN are 2.3 eV for holes and 0.1 for electrons, against a measured 1.2 and 2.8 (Supardan and colleagues, 2019)."], "quench_ps": 13.8, "partly_crystallised": false, "strongest_bragg_peak_of_the_cations": 0.297, "barriers_ev": {"electrons": -0.233, "holes": 0.819}, "r2scan_gap_at_one_k_point_ev": 1.098, "largest_force_left_ev_angstrom": 0.068, "structure_from_learned_potential": {"lattice_angstrom": [[9.228, 5.328, 0.0], [-9.228, 5.328, 0.0], [0.0, 0.0, 47.785]], "sites_fractional": [["Si", 0.0036, 0.5083, 0.5746], ["Si", 0.1669, 0.8384, 0.5747], ["Si", 0.9951, 0.0013, 0.5764], ["Si", 0.1731, 0.3329, 0.5761], ["Si", 0.3294, 0.664, 0.5755], ["Si", 0.3386, 0.171, 0.5746], ["Si", 0.5202, 0.5034, 0.5716], ["Si", 0.664, 0.8347, 0.5746], ["Si", 0.4997, 0.0021, 0.5755], ["Si", 0.6671, 0.359, 0.5709], ["Si", 0.8159, 0.6518, 0.5713], ["Si", 0.8345, 0.1807, 0.5761], ["C", 0.168, 0.6714, 0.5608], ["C", 0.3344, 0.0029, 0.5612], ["C", 0.1665, 0.1641, 0.5619], ["C", 0.3413, 0.5009, 0.5626], ["C", 0.4982, 0.8347, 0.5617], ["C", 0.495, 0.3319, 0.5575], ["C", 0.6677, 0.6759, 0.558], ["C", 0.8306, 0.0069, 0.5625], ["C", 0.6656, 0.1783, 0.5629], ["C", 0.8404, 0.5038, 0.5581], ["C", 0.9921, 0.83, 0.5629], ["C", 0.0062, 0.34, 0.5623], ["Si", 0.1671, 0.6677, 0.5213], ["Si", 0.3336, 0.0003, 0.5214], ["Si", 0.1664, 0.166, 0.5218], ["Si", 0.3349, 0.5, 0.5217], ["Si", 0.4992, 0.8334, 0.5216], ["Si", 0.4983, 0.3322, 0.5193], ["Si", 0.6667, 0.6688, 0.5195], ["Si", 0.833, 0.0017, 0.522], ["Si", 0.6663, 0.1688, 0.5216], ["Si", 0.8352, 0.5005, 0.5195], ["Si", 0.9982, 0.8326, 0.5217], ["Si", 0.0014, 0.3343, 0.5219], ["C", 0.1667, 0.5, 0.5077], ["C", 0.3333, 0.8333, 0.5077], ["C", 0.1667, 1.0, 0.5077], ["C", 0.3333, 0.3333, 0.5077], ["C", 0.5, 0.6667, 0.5077], ["C", 0.5, 0.1667, 0.5077], ["C", 0.6667, 0.5, 0.5077], ["C", 0.8333, 0.8333, 0.5077], ["C", 0.6667, 1.0, 0.5077], ["C", 0.8333, 0.3333, 0.5077], ["C", 0.0, 0.6667, 0.5077], ["C", 0.0, 0.1667, 0.5077], ["Si", 0.1667, 0.5, 0.4681], ["Si", 0.3333, 0.8333, 0.4681], ["Si", 0.1667, 1.0, 0.4681], ["Si", 0.3333, 0.3333, 0.4681], ["Si", 0.5, 0.6667, 0.4681], ["Si", 0.5, 0.1667, 0.4681], ["Si", 0.6667, 0.5, 0.4681], ["Si", 0.8333, 0.8333, 0.4681], ["Si", 0.6667, 1.0, 0.4681], ["Si", 0.8333, 0.3333, 0.4681], ["Si", 0.0, 0.6667, 0.4681], ["Si", 0.0, 0.1667, 0.4681], ["C", 0.1667, 0.6667, 0.4549], ["C", 0.3333, 0.0, 0.4549], ["C", 0.1667, 0.1667, 0.4549], ["C", 0.3333, 0.5, 0.4549], ["C", 0.5, 0.8333, 0.4549], ["C", 0.5, 0.3333, 0.4549], ["C", 0.6667, 0.6667, 0.4549], ["C", 0.8333, 0.0, 0.4549], ["C", 0.6667, 0.1667, 0.4549], ["C", 0.8333, 0.5, 0.4549], ["C", 0.0, 0.8333, 0.4549], ["C", 0.0, 0.3333, 0.4549], ["Si", 0.1667, 0.6667, 0.4154], ["Si", 0.3333, 0.0, 0.4154], ["Si", 0.1667, 0.1667, 0.4154], ["Si", 0.3333, 0.5, 0.4154], ["Si", 0.5, 0.8333, 0.4154], ["Si", 0.5, 0.3333, 0.4154], ["Si", 0.6667, 0.6667, 0.4154], ["Si", 0.8333, 0.0, 0.4154], ["Si", 0.6667, 0.1667, 0.4154], ["Si", 0.8333, 0.5, 0.4154], ["Si", 0.0, 0.8333, 0.4154], ["Si", 0.0, 0.3333, 0.4154], ["C", 1.0, 0.5, 0.4024], ["C", 0.1667, 0.8333, 0.4024], ["C", 0.0, 0.0, 0.4024], ["C", 0.1667, 0.3333, 0.4024], ["C", 0.3333, 0.6667, 0.4024], ["C", 0.3333, 0.1667, 0.4024], ["C", 0.5, 0.5, 0.4024], ["C", 0.6667, 0.8333, 0.4024], ["C", 0.5, 1.0, 0.4024], ["C", 0.6667, 0.3333, 0.4024], ["C", 0.8333, 0.6667, 0.4024], ["C", 0.8333, 0.1667, 0.4024], ["Si", 1.0, 0.5, 0.3627], ["Si", 0.1667, 0.8333, 0.3627], ["Si", 0.0, 0.0, 0.3627], ["Si", 0.1667, 0.3333, 0.3627], ["Si", 0.3333, 0.6667, 0.3627], ["Si", 0.3333, 0.1667, 0.3627], ["Si", 0.5, 0.5, 0.3627], ["Si", 0.6667, 0.8333, 0.3627], ["Si", 0.5, 1.0, 0.3627], ["Si", 0.6667, 0.3333, 0.3627], ["Si", 0.8333, 0.6667, 0.3627], ["Si", 0.8333, 0.1667, 0.3627], ["C", 0.1667, 0.6667, 0.3495], ["C", 0.3333, 0.0, 0.3495], ["C", 0.1667, 0.1667, 0.3495], ["C", 0.3333, 0.5, 0.3495], ["C", 0.5, 0.8333, 0.3495], ["C", 0.5, 0.3333, 0.3495], ["C", 0.6667, 0.6667, 0.3495], ["C", 0.8333, 0.0, 0.3495], ["C", 0.6667, 0.1667, 0.3495], ["C", 0.8333, 0.5, 0.3495], ["C", 0.0, 0.8333, 0.3495], ["C", 0.0, 0.3333, 0.3495], ["H", 0.1667, 0.6667, 0.3271], ["H", 0.3333, 0.0, 0.3271], ["H", 0.1667, 0.1667, 0.3271], ["H", 0.3333, 0.5, 0.3271], ["H", 0.5, 0.8333, 0.3271], ["H", 0.5, 0.3333, 0.3271], ["H", 0.6667, 0.6667, 0.3271], ["H", 0.8333, 0.0, 0.3271], ["H", 0.6667, 0.1667, 0.3271], ["H", 0.8333, 0.5, 0.3271], ["H", 0.0, 0.8333, 0.3271], ["H", 0.0, 0.3333, 0.3271], ["Si", 0.9949, 0.4945, 0.9985], ["Si", 0.1665, 0.8353, 0.9973], ["Si", 0.9993, 0.003, 0.9968], ["Si", 0.1709, 0.3344, 0.999], ["Si", 0.3337, 0.665, 0.9993], ["Si", 0.3347, 0.1675, 0.9999], ["Si", 0.5043, 0.502, 0.9988], ["Si", 0.6655, 0.831, 0.0006], ["Si", 0.4988, 0.9982, 0.9963], ["Si", 0.6668, 0.3353, 0.0003], ["Si", 0.8352, 0.667, 0.9991], ["Si", 0.8288, 0.1637, 0.0056], ["C", 0.1638, 0.6646, 0.0113], ["C", 0.3337, 0.9986, 0.0121], ["C", 0.1664, 0.1667, 0.0125], ["C", 0.3349, 0.5001, 0.0128], ["C", 0.499, 0.8333, 0.0126], ["C", 0.5008, 0.3343, 0.0134], ["C", 0.6692, 0.667, 0.0134], ["C", 0.8325, 0.9977, 0.0137], ["C", 0.6622, 0.1655, 0.0133], ["C", 0.8341, 0.4999, 0.0131], ["C", 0.0011, 0.8361, 0.0118], ["C", 0.0011, 0.3325, 0.013], ["Si", 0.1659, 0.6667, 0.0516], ["Si", 0.3332, 0.9992, 0.0518], ["Si", 0.1666, 0.1663, 0.052], ["Si", 0.3339, 0.4999, 0.0522], ["Si", 0.4993, 0.8334, 0.0521], ["Si", 0.5, 0.3338, 0.0525], ["Si", 0.667, 0.6664, 0.0525], ["Si", 0.8336, 0.9992, 0.0531], ["Si", 0.6649, 0.1659, 0.0529], ["Si", 0.8338, 0.5006, 0.0525], ["Si", 0.0008, 0.8344, 0.0516], ["Si", 0.0007, 0.3337, 0.0529], ["C", 0.1667, 0.5, 0.0658], ["C", 0.3333, 0.8333, 0.0658], ["C", 0.1667, 1.0, 0.0658], ["C", 0.3333, 0.3333, 0.0658], ["C", 0.5, 0.6667, 0.0658], ["C", 0.5, 0.1667, 0.0658], ["C", 0.6667, 0.5, 0.0658], ["C", 0.8333, 0.8333, 0.0658], ["C", 0.6667, 1.0, 0.0658], ["C", 0.8333, 0.3333, 0.0658], ["C", 0.0, 0.6667, 0.0658], ["C", 0.0, 0.1667, 0.0658], ["Si", 0.1667, 0.5, 0.1054], ["Si", 0.3333, 0.8333, 0.1054], ["Si", 0.1667, 1.0, 0.1054], ["Si", 0.3333, 0.3333, 0.1054], ["Si", 0.5, 0.6667, 0.1054], ["Si", 0.5, 0.1667, 0.1054], ["Si", 0.6667, 0.5, 0.1054], ["Si", 0.8333, 0.8333, 0.1054], ["Si", 0.6667, 1.0, 0.1054], ["Si", 0.8333, 0.3333, 0.1054], ["Si", 0.0, 0.6667, 0.1054], ["Si", 0.0, 0.1667, 0.1054], ["C", 0.1667, 0.6667, 0.1186], ["C", 0.3333, 0.0, 0.1186], ["C", 0.1667, 0.1667, 0.1186], ["C", 0.3333, 0.5, 0.1186], ["C", 0.5, 0.8333, 0.1186], ["C", 0.5, 0.3333, 0.1186], ["C", 0.6667, 0.6667, 0.1186], ["C", 0.8333, 0.0, 0.1186], ["C", 0.6667, 0.1667, 0.1186], ["C", 0.8333, 0.5, 0.1186], ["C", 0.0, 0.8333, 0.1186], ["C", 0.0, 0.3333, 0.1186], ["Si", 0.1667, 0.6667, 0.1581], ["Si", 0.3333, 0.0, 0.1581], ["Si", 0.1667, 0.1667, 0.1581], ["Si", 0.3333, 0.5, 0.1581], ["Si", 0.5, 0.8333, 0.1581], ["Si", 0.5, 0.3333, 0.1581], ["Si", 0.6667, 0.6667, 0.1581], ["Si", 0.8333, 0.0, 0.1581], ["Si", 0.6667, 0.1667, 0.1581], ["Si", 0.8333, 0.5, 0.1581], ["Si", 0.0, 0.8333, 0.1581], ["Si", 0.0, 0.3333, 0.1581], ["C", 1.0, 0.5, 0.1711], ["C", 0.1667, 0.8333, 0.1711], ["C", 0.0, 0.0, 0.1711], ["C", 0.1667, 0.3333, 0.1711], ["C", 0.3333, 0.6667, 0.1711], ["C", 0.3333, 0.1667, 0.1711], ["C", 0.5, 0.5, 0.1711], ["C", 0.6667, 0.8333, 0.1711], ["C", 0.5, 1.0, 0.1711], ["C", 0.6667, 0.3333, 0.1711], ["C", 0.8333, 0.6667, 0.1711], ["C", 0.8333, 0.1667, 0.1711], ["Si", 1.0, 0.5, 0.2108], ["Si", 0.1667, 0.8333, 0.2108], ["Si", 0.0, 0.0, 0.2108], ["Si", 0.1667, 0.3333, 0.2108], ["Si", 0.3333, 0.6667, 0.2108], ["Si", 0.3333, 0.1667, 0.2108], ["Si", 0.5, 0.5, 0.2108], ["Si", 0.6667, 0.8333, 0.2108], ["Si", 0.5, 1.0, 0.2108], ["Si", 0.6667, 0.3333, 0.2108], ["Si", 0.8333, 0.6667, 0.2108], ["Si", 0.8333, 0.1667, 0.2108], ["C", 0.1667, 0.6667, 0.224], ["C", 0.3333, 0.0, 0.224], ["C", 0.1667, 0.1667, 0.224], ["C", 0.3333, 0.5, 0.224], ["C", 0.5, 0.8333, 0.224], ["C", 0.5, 0.3333, 0.224], ["C", 0.6667, 0.6667, 0.224], ["C", 0.8333, 0.0, 0.224], ["C", 0.6667, 0.1667, 0.224], ["C", 0.8333, 0.5, 0.224], ["C", 0.0, 0.8333, 0.224], ["C", 0.0, 0.3333, 0.224], ["H", 0.1667, 0.6667, 0.2464], ["H", 0.3333, 0.0, 0.2464], ["H", 0.1667, 0.1667, 0.2464], ["H", 0.3333, 0.5, 0.2464], ["H", 0.5, 0.8333, 0.2464], ["H", 0.5, 0.3333, 0.2464], ["H", 0.6667, 0.6667, 0.2464], ["H", 0.8333, 0.0, 0.2464], ["H", 0.6667, 0.1667, 0.2464], ["H", 0.8333, 0.5, 0.2464], ["H", 0.0, 0.8333, 0.2464], ["H", 0.0, 0.3333, 0.2464], ["O", 0.291, 0.5003, 0.6711], ["Ca", 0.2134, 0.6439, 0.8705], ["Ca", 0.9085, 0.0083, 0.8745], ["N", 0.5076, 0.004, 0.9607], ["O", 0.0523, 0.7478, 0.73], ["O", 0.9888, 0.002, 0.6105], ["O", 0.7555, 0.7737, 0.7256], ["O", 0.4355, 0.0943, 0.7326], ["Ca", 0.8383, 0.9777, 0.6989], ["Er", 0.0208, 0.9017, 0.8171], ["N", 0.9937, 0.8835, 0.904], ["Er", 0.1646, 0.0172, 0.935], ["N", 0.6637, 0.5019, 0.5978], ["Er", 0.2642, 0.8574, 0.7513], ["Er", 0.851, 0.3402, 0.8691], ["Ca", 0.1544, 0.6439, 0.939], ["O", 0.396, 0.7473, 0.7277], ["Ca", 0.0453, 0.3768, 0.637], ["O", 0.5382, 0.315, 0.7842], ["O", 0.9438, 0.188, 0.6713], ["O", 0.9447, 0.7774, 0.658], ["Ca", 0.6137, 0.8531, 0.7537], ["O", 0.7404, 0.0938, 0.7269], ["O", 0.6171, 0.197, 0.6747], ["Ca", 0.9525, 0.1979, 0.7545], ["O", 0.3689, 0.6488, 0.9058], ["O", 0.492, 0.5054, 0.8482], ["O", 0.0723, 0.0994, 0.8387], ["Er", 0.6334, 0.2033, 0.765], ["O", 0.1671, 0.8387, 0.9627], ["Ca", 0.1806, 0.038, 0.6373], ["O", 0.9985, 0.5547, 0.8982], ["Er", 0.832, 0.2927, 0.6951], ["O", 0.6944, 0.8857, 0.9069], ["O", 0.7443, 0.3994, 0.7236], ["O", 0.3814, 0.4012, 0.7275], ["Er", 0.008, 0.2332, 0.818], ["Ca", 0.9469, 0.5242, 0.7518], ["O", 0.6941, 0.5973, 0.901], ["O", 0.0378, 0.0761, 0.7298], ["O", 0.164, 0.3373, 0.9648], ["O", 0.3158, 0.2173, 0.671], ["Ca", 0.3149, 0.2216, 0.7653], ["Ca", 0.8113, 0.4912, 0.9338], ["O", 0.3363, 0.6642, 0.9651], ["Ca", 0.8133, 0.0192, 0.6349], ["O", 0.306, 0.6454, 0.6089], ["Ca", 0.1954, 0.6143, 0.6951], ["Ca", 0.3513, 0.4196, 0.9344], ["Er", 0.001, 0.5709, 0.8127], ["O", 0.8722, 0.9929, 0.788], ["O", 0.8374, 0.6616, 0.9652], ["Er", 0.5722, 0.696, 0.8757], ["Er", 0.5036, 0.302, 0.7006], ["O", 0.6592, 0.8117, 0.6088], ["Ca", 0.3769, 0.3983, 0.6399], ["Ca", 0.5978, 0.2199, 0.6286], ["N", 0.2043, 0.6662, 0.7822], ["Ca", 0.3532, 0.5491, 0.819], ["O", 0.51, 0.0033, 0.6096], ["Ca", 0.4995, 0.9705, 0.696], ["Ca", 0.4548, 0.8068, 0.6371], ["O", 0.3654, 0.229, 0.9114], ["Ca", 0.3357, 0.8665, 0.8154], ["Er", 0.8108, 0.8031, 0.9347], ["O", 0.1765, 0.9657, 0.7799], ["O", 0.6093, 0.5149, 0.673], ["Er", 0.0826, 0.6975, 0.6418], ["O", 0.9811, 0.4724, 0.9642], ["O", 0.0773, 0.4205, 0.7285], ["O", 0.3389, 0.1716, 0.966], ["O", 0.9743, 0.5058, 0.6725], ["O", 0.5128, 0.5075, 0.9654], ["O", 0.8151, 0.1339, 0.8471], ["Ca", 0.7304, 0.6794, 0.637], ["O", 0.6705, 0.8336, 0.9666], ["O", 0.6888, 0.289, 0.903], ["Er", 0.6689, 0.9013, 0.8169], ["O", 0.6709, 0.3343, 0.9664], ["O", 0.3729, 0.1962, 0.6086], ["O", 0.784, 0.8086, 0.8463], ["O", 0.0752, 0.4425, 0.8422], ["Er", 0.9521, 0.8665, 0.7523], ["Ca", 0.5145, 0.6312, 0.6975], ["N", 0.988, 0.0126, 0.9612], ["O", 0.2871, 0.8123, 0.6671], ["Er", 0.2738, 0.5278, 0.7556], ["O", 0.99, 0.521, 0.6084], ["O", 0.183, 0.3279, 0.61], ["N", 0.1006, 0.7652, 0.8411], ["O", 0.1704, 0.8572, 0.6085], ["O", 0.8928, 0.6806, 0.7886], ["O", 0.8314, 0.2006, 0.6103], ["O", 0.5507, 0.6913, 0.7909], ["Ca", 0.8453, 0.63, 0.6968], ["O", 0.8737, 0.3297, 0.783], ["Er", 0.5136, 0.8276, 0.9379], ["Ca", 0.176, 0.2813, 0.6981], ["Ca", 0.9414, 0.2029, 0.9504], ["O", 0.7904, 0.4722, 0.8463], ["O", 0.4505, 0.771, 0.8436], ["Er", 0.5182, 0.1881, 0.937], ["Er", 0.917, 0.6937, 0.8749], ["Ca", 0.6518, 0.5377, 0.8067], ["Ca", 0.548, 0.3719, 0.8767], ["O", 0.5505, 0.9832, 0.7873], ["O", 0.6354, 0.8609, 0.6705], ["O", 0.1987, 0.3476, 0.7861]]}, "structure_after_r2scan": {"lattice_angstrom": [[9.228, 5.328, 0.0], [-9.228, 5.328, 0.0], [0.0, 0.0, 47.785]], "sites_fractional": [["Si", 0.0014, 0.502, 0.5745], ["Si", 0.165, 0.8319, 0.5748], ["Si", 0.9961, 0.9979, 0.576], ["Si", 0.1722, 0.3299, 0.5758], ["Si", 0.3271, 0.6601, 0.5753], ["Si", 0.337, 0.1666, 0.5744], ["Si", 0.5184, 0.4999, 0.5713], ["Si", 0.6627, 0.8289, 0.5741], ["Si", 0.4982, 0.9972, 0.5755], ["Si", 0.6658, 0.3555, 0.5711], ["Si", 0.8153, 0.6487, 0.5713], ["Si", 0.8327, 0.1744, 0.5759], ["C", 0.1658, 0.6666, 0.5607], ["C", 0.3326, 0.9982, 0.5614], ["C", 0.1661, 0.1618, 0.5617], ["C", 0.3396, 0.4982, 0.5624], ["C", 0.497, 0.8307, 0.5616], ["C", 0.4935, 0.3279, 0.5576], ["C", 0.6669, 0.6718, 0.5578], ["C", 0.8301, 0.0024, 0.5626], ["C", 0.6644, 0.1738, 0.5631], ["C", 0.8393, 0.5004, 0.5582], ["C", 0.9925, 0.8273, 0.5628], ["C", 0.0041, 0.3349, 0.5622], ["Si", 0.1666, 0.6668, 0.5213], ["Si", 0.3331, 0.9994, 0.5216], ["Si", 0.1664, 0.1655, 0.5218], ["Si", 0.3351, 0.4996, 0.5217], ["Si", 0.4989, 0.8327, 0.5217], ["Si", 0.4979, 0.3315, 0.5194], ["Si", 0.6666, 0.6683, 0.5194], ["Si", 0.833, 0.0009, 0.522], ["Si", 0.666, 0.1686, 0.5218], ["Si", 0.8352, 0.5001, 0.5196], ["Si", 0.9979, 0.8316, 0.5217], ["Si", 0.0011, 0.3334, 0.5219], ["C", 0.1667, 0.5, 0.5077], ["C", 0.3333, 0.8333, 0.5077], ["C", 0.1667, 1.0, 0.5077], ["C", 0.3333, 0.3333, 0.5077], ["C", 0.5, 0.6667, 0.5077], ["C", 0.5, 0.1667, 0.5077], ["C", 0.6667, 0.5, 0.5077], ["C", 0.8333, 0.8333, 0.5077], ["C", 0.6667, 1.0, 0.5077], ["C", 0.8333, 0.3333, 0.5077], ["C", 0.0, 0.6667, 0.5077], ["C", 0.0, 0.1667, 0.5077], ["Si", 0.1667, 0.5, 0.4681], ["Si", 0.3333, 0.8333, 0.4681], ["Si", 0.1667, 1.0, 0.4681], ["Si", 0.3333, 0.3333, 0.4681], ["Si", 0.5, 0.6667, 0.4681], ["Si", 0.5, 0.1667, 0.4681], ["Si", 0.6667, 0.5, 0.4681], ["Si", 0.8333, 0.8333, 0.4681], ["Si", 0.6667, 1.0, 0.4681], ["Si", 0.8333, 0.3333, 0.4681], ["Si", 0.0, 0.6667, 0.4681], ["Si", 0.0, 0.1667, 0.4681], ["C", 0.1667, 0.6667, 0.4549], ["C", 0.3333, 0.0, 0.4549], ["C", 0.1667, 0.1667, 0.4549], ["C", 0.3333, 0.5, 0.4549], ["C", 0.5, 0.8333, 0.4549], ["C", 0.5, 0.3333, 0.4549], ["C", 0.6667, 0.6667, 0.4549], ["C", 0.8333, 0.0, 0.4549], ["C", 0.6667, 0.1667, 0.4549], ["C", 0.8333, 0.5, 0.4549], ["C", 0.0, 0.8333, 0.4549], ["C", 0.0, 0.3333, 0.4549], ["Si", 0.1667, 0.6667, 0.4154], ["Si", 0.3333, 0.0, 0.4154], ["Si", 0.1667, 0.1667, 0.4154], ["Si", 0.3333, 0.5, 0.4154], ["Si", 0.5, 0.8333, 0.4154], ["Si", 0.5, 0.3333, 0.4154], ["Si", 0.6667, 0.6667, 0.4154], ["Si", 0.8333, 0.0, 0.4154], ["Si", 0.6667, 0.1667, 0.4154], ["Si", 0.8333, 0.5, 0.4154], ["Si", 0.0, 0.8333, 0.4154], ["Si", 0.0, 0.3333, 0.4154], ["C", 1.0, 0.5, 0.4024], ["C", 0.1667, 0.8333, 0.4024], ["C", 0.0, 0.0, 0.4024], ["C", 0.1667, 0.3333, 0.4024], ["C", 0.3333, 0.6667, 0.4024], ["C", 0.3333, 0.1667, 0.4024], ["C", 0.5, 0.5, 0.4024], ["C", 0.6667, 0.8333, 0.4024], ["C", 0.5, 1.0, 0.4024], ["C", 0.6667, 0.3333, 0.4024], ["C", 0.8333, 0.6667, 0.4024], ["C", 0.8333, 0.1667, 0.4024], ["Si", 1.0, 0.5, 0.3627], ["Si", 0.1667, 0.8333, 0.3627], ["Si", 0.0, 0.0, 0.3627], ["Si", 0.1667, 0.3333, 0.3627], ["Si", 0.3333, 0.6667, 0.3627], ["Si", 0.3333, 0.1667, 0.3627], ["Si", 0.5, 0.5, 0.3627], ["Si", 0.6667, 0.8333, 0.3627], ["Si", 0.5, 1.0, 0.3627], ["Si", 0.6667, 0.3333, 0.3627], ["Si", 0.8333, 0.6667, 0.3627], ["Si", 0.8333, 0.1667, 0.3627], ["C", 0.1667, 0.6667, 0.3495], ["C", 0.3333, 0.0, 0.3495], ["C", 0.1667, 0.1667, 0.3495], ["C", 0.3333, 0.5, 0.3495], ["C", 0.5, 0.8333, 0.3495], ["C", 0.5, 0.3333, 0.3495], ["C", 0.6667, 0.6667, 0.3495], ["C", 0.8333, 0.0, 0.3495], ["C", 0.6667, 0.1667, 0.3495], ["C", 0.8333, 0.5, 0.3495], ["C", 0.0, 0.8333, 0.3495], ["C", 0.0, 0.3333, 0.3495], ["H", 0.1667, 0.6667, 0.3271], ["H", 0.3333, 0.0, 0.3271], ["H", 0.1667, 0.1667, 0.3271], ["H", 0.3333, 0.5, 0.3271], ["H", 0.5, 0.8333, 0.3271], ["H", 0.5, 0.3333, 0.3271], ["H", 0.6667, 0.6667, 0.3271], ["H", 0.8333, 0.0, 0.3271], ["H", 0.6667, 0.1667, 0.3271], ["H", 0.8333, 0.5, 0.3271], ["H", 0.0, 0.8333, 0.3271], ["H", 0.0, 0.3333, 0.3271], ["Si", 0.9951, 0.4964, 0.9984], ["Si", 0.1669, 0.8367, 0.9973], ["Si", 0.0017, 0.0039, 0.9967], ["Si", 0.1734, 0.3349, 0.9989], ["Si", 0.3349, 0.6657, 0.999], ["Si", 0.3362, 0.1676, 0.9999], ["Si", 0.5045, 0.502, 0.9988], ["Si", 0.6648, 0.83, 0.0003], ["Si", 0.4998, 0.998, 0.9961], ["Si", 0.6675, 0.3376, 0.0005], ["Si", 0.8352, 0.6692, 0.999], ["Si", 0.8284, 0.1644, 0.0101], ["C", 0.1648, 0.6655, 0.0109], ["C", 0.3348, 0.9989, 0.0119], ["C", 0.1678, 0.1674, 0.0124], ["C", 0.3352, 0.5007, 0.0126], ["C", 0.5, 0.8337, 0.0124], ["C", 0.5011, 0.3345, 0.0134], ["C", 0.6691, 0.6675, 0.0132], ["C", 0.833, 0.9988, 0.013], ["C", 0.6626, 0.1665, 0.0131], ["C", 0.8348, 0.5018, 0.013], ["C", 0.0016, 0.8369, 0.0117], ["C", 0.0008, 0.3319, 0.0123], ["Si", 0.1659, 0.6671, 0.0515], ["Si", 0.3333, 0.9988, 0.0517], ["Si", 0.1674, 0.1664, 0.052], ["Si", 0.3343, 0.4998, 0.0521], ["Si", 0.499, 0.8329, 0.052], ["Si", 0.5001, 0.3341, 0.0524], ["Si", 0.6665, 0.6661, 0.0524], ["Si", 0.8336, 0.9985, 0.0535], ["Si", 0.664, 0.166, 0.0535], ["Si", 0.8338, 0.5014, 0.0524], ["Si", 0.0011, 0.8347, 0.0516], ["Si", 0.0013, 0.3341, 0.0534], ["C", 0.1667, 0.5, 0.0658], ["C", 0.3333, 0.8333, 0.0658], ["C", 0.1667, 1.0, 0.0658], ["C", 0.3333, 0.3333, 0.0658], ["C", 0.5, 0.6667, 0.0658], ["C", 0.5, 0.1667, 0.0658], ["C", 0.6667, 0.5, 0.0658], ["C", 0.8333, 0.8333, 0.0658], ["C", 0.6667, 1.0, 0.0658], ["C", 0.8333, 0.3333, 0.0658], ["C", 0.0, 0.6667, 0.0658], ["C", 0.0, 0.1667, 0.0658], ["Si", 0.1667, 0.5, 0.1054], ["Si", 0.3333, 0.8333, 0.1054], ["Si", 0.1667, 1.0, 0.1054], ["Si", 0.3333, 0.3333, 0.1054], ["Si", 0.5, 0.6667, 0.1054], ["Si", 0.5, 0.1667, 0.1054], ["Si", 0.6667, 0.5, 0.1054], ["Si", 0.8333, 0.8333, 0.1054], ["Si", 0.6667, 1.0, 0.1054], ["Si", 0.8333, 0.3333, 0.1054], ["Si", 0.0, 0.6667, 0.1054], ["Si", 0.0, 0.1667, 0.1054], ["C", 0.1667, 0.6667, 0.1186], ["C", 0.3333, 0.0, 0.1186], ["C", 0.1667, 0.1667, 0.1186], ["C", 0.3333, 0.5, 0.1186], ["C", 0.5, 0.8333, 0.1186], ["C", 0.5, 0.3333, 0.1186], ["C", 0.6667, 0.6667, 0.1186], ["C", 0.8333, 0.0, 0.1186], ["C", 0.6667, 0.1667, 0.1186], ["C", 0.8333, 0.5, 0.1186], ["C", 0.0, 0.8333, 0.1186], ["C", 0.0, 0.3333, 0.1186], ["Si", 0.1667, 0.6667, 0.1581], ["Si", 0.3333, 0.0, 0.1581], ["Si", 0.1667, 0.1667, 0.1581], ["Si", 0.3333, 0.5, 0.1581], ["Si", 0.5, 0.8333, 0.1581], ["Si", 0.5, 0.3333, 0.1581], ["Si", 0.6667, 0.6667, 0.1581], ["Si", 0.8333, 0.0, 0.1581], ["Si", 0.6667, 0.1667, 0.1581], ["Si", 0.8333, 0.5, 0.1581], ["Si", 0.0, 0.8333, 0.1581], ["Si", 0.0, 0.3333, 0.1581], ["C", 1.0, 0.5, 0.1711], ["C", 0.1667, 0.8333, 0.1711], ["C", 0.0, 0.0, 0.1711], ["C", 0.1667, 0.3333, 0.1711], ["C", 0.3333, 0.6667, 0.1711], ["C", 0.3333, 0.1667, 0.1711], ["C", 0.5, 0.5, 0.1711], ["C", 0.6667, 0.8333, 0.1711], ["C", 0.5, 1.0, 0.1711], ["C", 0.6667, 0.3333, 0.1711], ["C", 0.8333, 0.6667, 0.1711], ["C", 0.8333, 0.1667, 0.1711], ["Si", 1.0, 0.5, 0.2108], ["Si", 0.1667, 0.8333, 0.2108], ["Si", 0.0, 0.0, 0.2108], ["Si", 0.1667, 0.3333, 0.2108], ["Si", 0.3333, 0.6667, 0.2108], ["Si", 0.3333, 0.1667, 0.2108], ["Si", 0.5, 0.5, 0.2108], ["Si", 0.6667, 0.8333, 0.2108], ["Si", 0.5, 1.0, 0.2108], ["Si", 0.6667, 0.3333, 0.2108], ["Si", 0.8333, 0.6667, 0.2108], ["Si", 0.8333, 0.1667, 0.2108], ["C", 0.1667, 0.6667, 0.224], ["C", 0.3333, 0.0, 0.224], ["C", 0.1667, 0.1667, 0.224], ["C", 0.3333, 0.5, 0.224], ["C", 0.5, 0.8333, 0.224], ["C", 0.5, 0.3333, 0.224], ["C", 0.6667, 0.6667, 0.224], ["C", 0.8333, 0.0, 0.224], ["C", 0.6667, 0.1667, 0.224], ["C", 0.8333, 0.5, 0.224], ["C", 0.0, 0.8333, 0.224], ["C", 0.0, 0.3333, 0.224], ["H", 0.1667, 0.6667, 0.2464], ["H", 0.3333, 0.0, 0.2464], ["H", 0.1667, 0.1667, 0.2464], ["H", 0.3333, 0.5, 0.2464], ["H", 0.5, 0.8333, 0.2464], ["H", 0.5, 0.3333, 0.2464], ["H", 0.6667, 0.6667, 0.2464], ["H", 0.8333, 0.0, 0.2464], ["H", 0.6667, 0.1667, 0.2464], ["H", 0.8333, 0.5, 0.2464], ["H", 0.0, 0.8333, 0.2464], ["H", 0.0, 0.3333, 0.2464], ["O", 0.2852, 0.4645, 0.6728], ["Ca", 0.2251, 0.6594, 0.8706], ["Ca", 0.9065, 0.0112, 0.8724], ["N", 0.5149, 0.0067, 0.9603], ["O", 0.0374, 0.7081, 0.7299], ["O", 0.9925, 0.9967, 0.6103], ["O", 0.743, 0.7369, 0.724], ["O", 0.4299, 0.0552, 0.733], ["Ca", 0.835, 0.9442, 0.6974], ["Er", 0.0072, 0.8949, 0.8138], ["N", 0.9993, 0.8928, 0.9037], ["Er", 0.165, 0.0182, 0.9358], ["N", 0.6615, 0.4974, 0.5973], ["Er", 0.2445, 0.8294, 0.7498], ["Er", 0.8669, 0.3655, 0.8732], ["Ca", 0.1572, 0.6488, 0.9396], ["O", 0.3858, 0.7158, 0.7281], ["Ca", 0.0332, 0.3526, 0.6369], ["O", 0.5354, 0.2737, 0.7851], ["O", 0.9375, 0.1599, 0.6716], ["O", 0.9404, 0.7472, 0.6574], ["Ca", 0.6127, 0.8275, 0.7507], ["O", 0.736, 0.0604, 0.7263], ["O", 0.6147, 0.1635, 0.6749], ["Ca", 0.9535, 0.1632, 0.755], ["O", 0.3759, 0.6516, 0.9055], ["O", 0.4989, 0.4984, 0.8497], ["O", 0.043, 0.0876, 0.8326], ["Er", 0.628, 0.1654, 0.7636], ["O", 0.1662, 0.8419, 0.9626], ["Ca", 0.1765, 0.015, 0.6371], ["O", 0.0083, 0.5712, 0.8986], ["Er", 0.8235, 0.2566, 0.6953], ["O", 0.6913, 0.8785, 0.9069], ["O", 0.7384, 0.3551, 0.7251], ["O", 0.3844, 0.3536, 0.7263], ["Er", 0.9931, 0.2496, 0.8193], ["Ca", 0.9387, 0.4856, 0.7537], ["O", 0.7054, 0.6065, 0.9013], ["O", 0.0257, 0.0363, 0.729], ["O", 0.1633, 0.3372, 0.9645], ["O", 0.3155, 0.1865, 0.6709], ["Ca", 0.3154, 0.1988, 0.7656], ["Ca", 0.8129, 0.4994, 0.9348], ["O", 0.3403, 0.6664, 0.9648], ["Ca", 0.8125, 0.0033, 0.6337], ["O", 0.3026, 0.6415, 0.6087], ["Ca", 0.1886, 0.5788, 0.6955], ["Ca", 0.3525, 0.4236, 0.9345], ["Er", 0.006, 0.5828, 0.8146], ["O", 0.838, 0.9132, 0.7832], ["O", 0.8381, 0.6691, 0.965], ["Er", 0.5767, 0.6948, 0.8761], ["Er", 0.4976, 0.2677, 0.7003], ["O", 0.6572, 0.8018, 0.6082], ["Ca", 0.3688, 0.37, 0.64], ["Ca", 0.5934, 0.2076, 0.6296], ["N", 0.1929, 0.6508, 0.7819], ["Ca", 0.337, 0.5123, 0.8227], ["O", 0.5071, 0.9956, 0.6098], ["Ca", 0.4875, 0.9365, 0.6964], ["Ca", 0.4577, 0.7973, 0.6361], ["O", 0.3707, 0.2313, 0.912], ["Ca", 0.3397, 0.8575, 0.8133], ["Er", 0.8161, 0.8104, 0.9341], ["O", 0.1628, 0.9406, 0.7778], ["O", 0.6052, 0.4758, 0.6732], ["Er", 0.0829, 0.6758, 0.6412], ["O", 0.9822, 0.4723, 0.9641], ["O", 0.0794, 0.3947, 0.7311], ["O", 0.3408, 0.1694, 0.966], ["O", 0.9668, 0.4745, 0.6726], ["O", 0.5127, 0.506, 0.9653], ["O", 0.8531, 0.1776, 0.8561], ["Ca", 0.7202, 0.663, 0.6387], ["O", 0.6727, 0.8338, 0.9662], ["O", 0.6958, 0.2998, 0.9052], ["Er", 0.6425, 0.8349, 0.8121], ["O", 0.672, 0.3359, 0.9666], ["O", 0.3681, 0.1866, 0.6086], ["O", 0.7769, 0.8007, 0.8464], ["O", 0.09, 0.4591, 0.8422], ["Er", 0.9323, 0.8242, 0.7509], ["Ca", 0.5083, 0.5905, 0.698], ["N", 0.9893, 0.0148, 0.9611], ["O", 0.2822, 0.7813, 0.6675], ["Er", 0.2716, 0.5198, 0.7596], ["O", 0.9868, 0.5072, 0.6085], ["O", 0.1833, 0.3246, 0.6097], ["N", 0.1017, 0.773, 0.8404], ["O", 0.1649, 0.8387, 0.6089], ["O", 0.8794, 0.6497, 0.7885], ["O", 0.8282, 0.1877, 0.6103], ["O", 0.513, 0.6418, 0.7884], ["Ca", 0.8436, 0.5912, 0.6953], ["O", 0.8628, 0.2786, 0.7841], ["Er", 0.5173, 0.8269, 0.938], ["Ca", 0.1744, 0.249, 0.6989], ["Ca", 0.9393, 0.2014, 0.9527], ["O", 0.7984, 0.4777, 0.8466], ["O", 0.4494, 0.7524, 0.8426], ["Er", 0.5206, 0.1909, 0.9382], ["Er", 0.9242, 0.707, 0.875], ["Ca", 0.6464, 0.4939, 0.8078], ["Ca", 0.5564, 0.3742, 0.8792], ["O", 0.555, 0.9525, 0.7867], ["O", 0.6346, 0.8198, 0.6687], ["O", 0.1913, 0.3329, 0.7881]]}, "definitions": "The barrier for holes is the channel's valence edge less the insulator's, and that for electrons is the insulator's conduction edge less the channel's. By our own rule, the glass's valence edge passes over one filled level for every 20 anions, which in oxides usually puts it 0.2 to 0.7 eV under the highest, and with nitrogen can put it further. Its conduction edge passes over up to as many empty levels that are spread over fewer than ten atoms.", "run_times": ["r²SCAN and HSE06 on the channel's crystal in our DFT code (8 atoms): 8 s on 16 vCPUs (Intel Xeon).", "melt, quench and vibrations of the glass with PET-MAD, 6 runs (107 atoms): 1,813 to 2,863 s each on 4 vCPUs (AMD EPYC).", "r²SCAN relaxation of the glass in our DFT code, 6 runs (107 atoms): 202 to 1,010 s each on 16 vCPUs (Intel Xeon).", "levels of the glass in our DFT code, once with HSE06 and twice with dielectric-dependent PBE0, 6 runs (107 atoms): 439 to 686 s each on 16 vCPUs (AMD EPYC, Intel Xeon).", "melt and quench of the insulator on the channel with PET-MAD, 10 runs (276 atoms): 507 to 1,521 s each on 16 vCPUs (AMD EPYC, Intel Xeon).", "r²SCAN relaxation of the stack in our DFT code, 10 runs (372 atoms): 309 to 930 s each on 16 vCPUs (AMD EPYC, Intel Xeon)."]}